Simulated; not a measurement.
{"formula": "MnFeCo2", "space_group": "P4/mmm", "property": "electric field gradients and quadrupole couplings", "method": {"name": "r²SCAN", "program": "dft", "known_error": "In our tests on 74 crystals, none a known magnet or with a U, 83 quadrupole couplings lay typically 10% from the measured ones, but small ones can be far off, and in four salts with nearly degenerate d orbitals Fe's Mössbauer splittings were mostly 1.6 to 3 times too large."}, "notes": ["The gradients are for atoms at rest. Vzz is the tensor's principal value of largest size. A coupling is the size of eQVzz/h, for the isotope's tabulated quadrupole moment Q (Stone, IAEA, INDC(NDS)-0833, 2021).", "The gradients are those of the magnetic state, whose order, uneven filling of the orbitals or slight distortion can give a site a gradient or an asymmetry that the structure's symmetry forbids. Where it makes a site's atoms differ, the largest is given. An NQR line leaves out the hyperfine field of that order, which would split it.", "The remaining notes are on the crystal's structure and ground state.", "r²SCAN puts the magnetic metals Cr, Fe and Co too low in energy beside many of their compounds, so one that has been made can seem unstable, most of all where that element is among its competing phases.", "r²SCAN can give a metal moments that are too large, or that the real one lacks, and can choose the wrong order."], "caution": "Some of these results are doubtful; see the notes after them.", "values": {"sites": {"Mn": {"Vzz_1e21_V_per_m2": 0.05, "asymmetry": 0.0, "isotope": "55Mn", "quadrupole_coupling_size_MHz": 0.366, "highest_NQR_line_MHz": 0.11}, "Fe": {"Vzz_1e21_V_per_m2": 0.79, "asymmetry": 0.0}, "Co": {"Vzz_1e21_V_per_m2": -0.6, "asymmetry": 0.44, "Vzz_axis": "at right angles to c", "isotope": "59Co", "quadrupole_coupling_size_MHz": 6.11, "highest_NQR_line_MHz": 1.28}}}, "structure": {"cell": {"a": 4.023, "c": 2.838}, "sites": [["Mn", "1a", 0, 0, 0], ["Fe", "1c", 0.5, 0.5, 0], ["Co", "2e", 0, 0.5, 0.5]], "relaxed_in": "r²SCAN", "starting_structure": "a calculated one from the Alexandria database"}, "ground_state": {"method": "r²SCAN", "program": "dft", "energy_above_hull_meV_per_atom": 15, "magnetic_order": "ferromagnetic"}, "notes_on_the_results": {"notes": ["By Löwdin's projections, Co's d orbitals hold 7.84 electrons, and dxy + dx²−y² − (dxz + dyz)/2 − dz² is −0.04, with z along the axis of Vzz. These counts move charge from anions to cations, so they compare only between sites with like neighbours, and to about 0.03 electron. A positive imbalance makes Vzz more positive, but uneven p orbitals, which aren't counted, often outweigh it.", "At Mn and Fe, a coarser mesh of k-points may change the gradient by up to a quarter, or by 0.04 × 10²¹ V/m² where it is small."]}, "run_times": {"this_property": ["r²SCAN single point with electric field gradients, 2 runs (4 atoms, spin-polarised): 36 s (8,000 k-points) and 82 s (21,168 k-points) on 16 vCPUs (AMD EPYC).", "r²SCAN single point (4 atoms, 4,608 k-points, spin-polarised): 75 s on 4 vCPUs (AMD EPYC).", "Together these used 36 vCPU-minutes."]}}